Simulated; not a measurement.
{"formula": "TiRhSn", "space_group": "P-62m", "property": "Bader charges", "method": {"name": "r²SCAN, with Bader's analysis of the density", "program": "our DFT code", "known_error": "In our tests on over 100 crystals, our DFT code's and VASP's mean charges of an element differed by 0.01 e in the median, and by about 0.3 e at most, in perchlorates, where our DFT code's match a calculation with all the electrons."}, "notes": ["Sites are numbered by element in the order of the structure's list, and are given only where an element's atoms differ by 0.05 e or more.", "A Bader charge is not an oxidation state: in a salt it's usually smaller, and in an alloy it also counts how the atoms share the space.", "Our own script averages the atoms' charges, and gives any maximum of the density on a bond between two like atoms of a non-metal or metalloid to those atoms.", "Electrons between the atoms, as in an electride, count as an atom's unless the density has a maximum there.", "The values leave out spin–orbit coupling.", "The remaining notes are on the crystal's structure and ground state.", "r²SCAN puts grey tin, the reference for Sn, about 0.1 eV per atom too far below white tin, the metal (against the real difference in Mehl et al., arXiv:2010.07168). So a metal's formation energy can be about 0.1 eV too high for each Sn atom, as our fit to measured intermetallics also finds, with a wide scatter. That changes its energy above the hull only where elemental Sn is a competing phase."], "caution": "The crystal's structure or ground state is in some doubt; see the notes after the results.", "structure": {"cell": {"a": 7.497, "c": 3.145}, "sites": [["Ti", "3f", 0.3796, 0, 0], ["Rh", "1a", 0, 0, 0], ["Rh", "2d", "1/3", "2/3", 0.5], ["Sn", "3g", 0.7121, 0, 0.5]], "relaxed_in": "r²SCAN", "starting_structure": "a calculated one from the Alexandria database"}, "values": {"mean_charges_e": {"Ti": 1.36, "Rh": -1.3, "Sn": -0.06}, "charges_of_unlike_sites_e": {"Rh1": -1.16, "Rh2": -1.36}, "mean_basin_volumes_Å3": {"Ti": 11.0, "Rh": 20.4, "Sn": 19.6}}, "ground_state": {"method": "r²SCAN", "program": "our DFT code", "energy_above_hull_meV_per_atom": 81, "magnetic_order": "ferrimagnetic", "kind_of_order_is_decided_in_this_method": false}, "notes_on_the_results": {"notes": ["The remaining notes are on the crystal's structure and ground state.", "Another structure of this formula, one from Alexandria in space group Cm, lies 73 meV per atom below the crystal.", "The magnetic order is undecided, since the lowest states are too close to rank with confidence. DFT often gives a metal weak moments that the real one lacks, so this one's may not be real.", "In its magnetic order, a distortion shifts atoms by up to 0.02 Å, which is averaged out in the structure that is given."]}, "run_times": {"this_property": ["Our DFT code, r²SCAN single point with Bader charges (9 atoms, 784 k-points, spin-polarised): 99 s on 16 vCPUs (Intel Xeon)."]}}